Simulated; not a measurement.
{"formula": "Nb2Co2InBi", "space_group": "I-42d", "property": "band gap", "method": {"name": "HSE06, without phonons or spin–orbit coupling, but for the values that name the coupling", "program": "dft", "known_error": "In our tests on eight compounds of Cr, Fe, Co or Ni without moments, HSE06's gap was always wider than the measured one, by 0.5 to 2.3 eV, about as much as it lay above plain r²SCAN's."}, "notes": ["The change that spin–orbit coupling makes to the gap is from HSE06 made self-consistent with it.", "The remaining notes are on the crystal's structure and ground state.", "r²SCAN puts the magnetic metals Cr, Fe and Co too low in energy beside many of their compounds, so one that has been made can seem unstable, most of all where that element is among its competing phases."], "structure": {"cell": {"a": 5.987, "c": 11.994}, "sites": [["Nb", "8c", 0, 0, 0.2446], ["Co", "8d", 0.2515, 0.25, 0.125], ["In", "4a", 0, 0, 0], ["Bi", "4b", 0, 0, 0.5]], "relaxed_in": "r²SCAN", "starting_structure": "a calculated one from the Open Quantum Materials Database"}, "values": {"band_gap_eV": 1.06, "gap_type": "direct", "valence_top_at": "Γ", "conduction_bottom_at": "Γ", "least_direct_gap_eV": 1.06, "band_gap_with_spin_orbit_eV": 0.96, "least_direct_gap_with_spin_orbit_eV": 0.96}, "ground_state": {"method": "r²SCAN", "program": "dft", "energy_above_hull_meV_per_atom": 58, "band_gap_eV": 0.92, "band_gap_with_spin_orbit_eV": 0.85, "magnetic_order": "none"}, "notes_on_the_results": {"notes": ["The coupling changes the ground state's gap by at most a third, and on average narrows its direct gaps by under a third of the least one, so the bands are taken not to be inverted by it."]}, "run_times": {"this_property": ["HSE06 single point with band energies (12 atoms, 75 k-points, bands at 6 k-points): 56 s on 16 vCPUs (AMD EPYC).", "HSE06+SOC single point with band energies (12 atoms, 75 k-points, bands at 1 k-point): 3.1 min on 32 vCPUs (AMD EPYC).", "Together these used 1.9 vCPU-hours."]}}